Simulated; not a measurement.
{"series": "Hdmap* → dmap* + H* (Hdmap is 1-dimethylamino-2-propanol, C5H13NO) (dmap is 1-dimethylamino-2-propoxide, C5H12NO), on the clean faces of conductors", "what_changes": "the face", "about": "These values are gathered from the members' own records, and the series may have further members that aren't given here. A pair of members is compared in the methods that have both. The methods disagree on it if two put it in opposite orders, each by more than any stated margin, and it's otherwise too close to tell if one is within that margin. Signs are counted likewise. A percentage is null where the mean size is within the margin. Agreement between methods doesn't show that they're right.", "quantities": [{"quantity": "the reaction's energy, in eV", "methods_and_checks": ["Plane-wave PAW DFT. rev-vdW-DF2 made the structures and vibrations, from starts that learned potentials proposed, and r²SCAN+rVV10, optB88-vdW and RPBE are single points on those structures. optB88-vdW is close kin to rev-vdW-DF2, so their agreement shows little, and RPBE has no dispersion, so it binds large fragments too weakly. A star marks what is adsorbed. Each fragment is alone in its cell on a clean face, where a film that grows is crowded and rough. Energies are electronic, with no zero-point energy unless they say so. Against 9 binding energies of H, O and small molecules on Ru, Rh and Ir, derived from measurements, the mean absolute error was 0.33 eV (29% of the mean size) in rev-vdW-DF2, 0.49 (43%) in r²SCAN+rVV10, 0.33 (29%) in optB88-vdW and 0.29 (25%) in RPBE. In rev-vdW-DF2, all of them were too strong. RPBE's error is mostly that of NH₃ and two alkanes, which it binds too weakly or not at all. In rev-vdW-DF2, 7 differences between them of over 0.2 eV (0.61 on average) were 25% off, and 100% had the right sign. So rev-vdW-DF2 missed our pass mark (0.2 eV and 25%, with differences under 50% off and 85% right in sign). Trends between faces are barely tested. No measured case had a halogen, a precursor or a large ligand, or was on Mo or a compound."], "members": [{"member": "Cu(111)", "rev-vdW-DF2": -0.29, "r²SCAN+rVV10": -0.64, "optB88-vdW": -0.27, "RPBE": 0.12}, {"member": "Ni(111)", "rev-vdW-DF2": -0.84, "r²SCAN+rVV10": -1.24, "optB88-vdW": -0.81, "RPBE": -0.43}, {"member": "NiAl(100)", "rev-vdW-DF2": -1.59, "r²SCAN+rVV10": -1.66, "optB88-vdW": -1.72, "RPBE": -1.43}, {"member": "NiAl(110)", "rev-vdW-DF2": -0.75, "r²SCAN+rVV10": -0.92, "optB88-vdW": -0.78, "RPBE": -0.14}, {"member": "NiSi(010)", "rev-vdW-DF2": -1.28, "r²SCAN+rVV10": -1.5, "optB88-vdW": -1.33, "RPBE": -1.05}, {"member": "NiSi(111)", "rev-vdW-DF2": -1.41, "r²SCAN+rVV10": -1.6, "optB88-vdW": -1.48, "RPBE": -1.21}, {"member": "NiSi₂(111)", "rev-vdW-DF2": -1.11, "r²SCAN+rVV10": -1.3, "optB88-vdW": -1.18, "RPBE": -0.86}, {"member": "Ni₂Al₃(10-11)", "rev-vdW-DF2": -1.71, "r²SCAN+rVV10": -1.76, "optB88-vdW": -1.85, "RPBE": -1.62}, {"member": "δ-Ni₂Si(100)", "rev-vdW-DF2": -0.39, "r²SCAN+rVV10": -0.42, "optB88-vdW": -0.37, "RPBE": -0.17}, {"member": "η₂-CuAl(001)", "rev-vdW-DF2": -1.08, "r²SCAN+rVV10": -0.96, "optB88-vdW": -1.26, "RPBE": -0.95}, {"member": "θ-CuAl₂(001)", "rev-vdW-DF2": -1.27, "r²SCAN+rVV10": -1.42, "optB88-vdW": -1.41, "RPBE": -1.08}, {"member": "θ-CuAl₂(101)", "rev-vdW-DF2": -0.94, "r²SCAN+rVV10": -1.03, "optB88-vdW": -1.04, "RPBE": -0.78}], "agreement": {"margin": 0.05, "all methods but RPBE": {"on_each_member's_sign": {"agree": 12, "disagree": 0}, "on_each_pair's_order": {"agree": 58, "disagree": 6, "too_close_to_tell": 2}}, "all methods": {"on_each_member's_sign": {"agree": 11, "disagree": 1}, "on_each_pair's_order": {"agree": 57, "disagree": 6, "too_close_to_tell": 3}}, "r²SCAN+rVV10 against rev-vdW-DF2": {"on_each_member's_sign": {"agree": 12, "disagree": 0}, "on_each_pair's_order": {"agree": 59, "disagree": 4, "too_close_to_tell": 3}, "mean_difference": -0.149, "mean_absolute_difference_as_percent_of_the_mean_size": 16.0, "mean_absolute_difference_in_changes_between_members_as_percent_of_their_mean_size": 31.3}, "optB88-vdW against rev-vdW-DF2": {"on_each_member's_sign": {"agree": 12, "disagree": 0}, "on_each_pair's_order": {"agree": 63, "disagree": 0, "too_close_to_tell": 3}, "mean_difference": -0.07, "mean_absolute_difference_as_percent_of_the_mean_size": 7.7, "mean_absolute_difference_in_changes_between_members_as_percent_of_their_mean_size": 16.1}, "RPBE against rev-vdW-DF2": {"on_each_member's_sign": {"agree": 11, "disagree": 1}, "on_each_pair's_order": {"agree": 63, "disagree": 0, "too_close_to_tell": 3}, "mean_difference": 0.255, "mean_absolute_difference_as_percent_of_the_mean_size": 24.2, "mean_absolute_difference_in_changes_between_members_as_percent_of_their_mean_size": 30.9}}}, {"quantity": "the barrier, as the rise from the reactants to the highest of them, the top and the products, in eV", "methods_and_checks": ["Plane-wave PAW DFT. rev-vdW-DF2 made the structures and vibrations, from starts that learned potentials proposed, and r²SCAN+rVV10, optB88-vdW and RPBE are single points on those structures. optB88-vdW is close kin to rev-vdW-DF2, so their agreement shows little, and RPBE has no dispersion, so it binds large fragments too weakly. A star marks what is adsorbed. Each fragment is alone in its cell on a clean face, where a film that grows is crowded and rough. Energies are electronic, with no zero-point energy unless they say so. Against 15 barriers of small molecules on Ru, Rh, Ir and NiAl, derived from measurements (three are those of functionals that match molecular beams, one of them RPBE), the mean absolute error was 0.41 eV (46% of the mean size) in rev-vdW-DF2, 0.50 (55%) in r²SCAN+rVV10, 0.35 (39%) in optB88-vdW and 0.16 (18%) in RPBE. On average rev-vdW-DF2 put the 7 from the gas 0.56 eV (77%) too low, the 5 splittings on the surface 0.29 eV (31%) too low and the 3 recombinations 0.28 eV (22%) too high. In rev-vdW-DF2, 29 differences between them of over 0.2 eV (0.87 on average) were 58% off, and 86% had the right sign. So rev-vdW-DF2 missed our pass mark (0.2 eV and 25%, with differences under 50% off and 85% right in sign). RPBE met it. Trends between faces are barely tested. No measured case had a halogen, a precursor or a large ligand, or was on Mo or a silicide."], "members": [{"member": "Cu(111)", "rev-vdW-DF2": 0.98, "r²SCAN+rVV10": 0.9, "optB88-vdW": 1.02, "RPBE": 1.26}, {"member": "Ni(111)", "rev-vdW-DF2": 0.64, "r²SCAN+rVV10": 0.55, "optB88-vdW": 0.7, "RPBE": 0.89}, {"member": "NiAl(100)", "rev-vdW-DF2": 0.12, "r²SCAN+rVV10": 0.18, "optB88-vdW": 0.1, "RPBE": 0.23}, {"member": "NiAl(110)", "rev-vdW-DF2": 0.32, "r²SCAN+rVV10": 0.3, "optB88-vdW": 0.33, "RPBE": 0.81}, {"member": "NiSi(010)", "rev-vdW-DF2": 0.07, "r²SCAN+rVV10": 0.01, "optB88-vdW": 0.09, "RPBE": 0.28}, {"member": "NiSi(111)", "rev-vdW-DF2": 0.38, "r²SCAN+rVV10": 0.38, "optB88-vdW": 0.42, "RPBE": 0.65}, {"member": "NiSi₂(111)", "rev-vdW-DF2": 0.51, "r²SCAN+rVV10": 0.54, "optB88-vdW": 0.53, "RPBE": 0.8}, {"member": "Ni₂Al₃(10-11)", "rev-vdW-DF2": 0.22, "r²SCAN+rVV10": 0.29, "optB88-vdW": 0.18, "RPBE": 0.27}, {"member": "δ-Ni₂Si(100)", "rev-vdW-DF2": 0.88, "r²SCAN+rVV10": 0.96, "optB88-vdW": 0.93, "RPBE": 0.91}, {"member": "η₂-CuAl(001)", "rev-vdW-DF2": 0.29, "r²SCAN+rVV10": 0.43, "optB88-vdW": 0.22, "RPBE": 0.42}, {"member": "θ-CuAl₂(001)", "rev-vdW-DF2": 0.24, "r²SCAN+rVV10": 0.26, "optB88-vdW": 0.22, "RPBE": 0.3}, {"member": "θ-CuAl₂(101)", "rev-vdW-DF2": 0.34, "r²SCAN+rVV10": 0.41, "optB88-vdW": 0.34, "RPBE": 0.43}], "agreement": {"margin": 0.05, "all methods but RPBE": {"on_each_member's_sign": {"agree": 11, "disagree": 0, "too_close_to_tell": 1}, "on_each_pair's_order": {"agree": 53, "disagree": 2, "too_close_to_tell": 11}}, "all methods": {"on_each_member's_sign": {"agree": 11, "disagree": 0, "too_close_to_tell": 1}, "on_each_pair's_order": {"agree": 47, "disagree": 4, "too_close_to_tell": 15}}, "r²SCAN+rVV10 against rev-vdW-DF2": {"on_each_member's_sign": {"agree": 11, "disagree": 0, "too_close_to_tell": 1}, "on_each_pair's_order": {"agree": 54, "disagree": 1, "too_close_to_tell": 11}, "mean_difference": 0.0183, "mean_absolute_difference_as_percent_of_the_mean_size": 14.4, "mean_absolute_difference_in_changes_between_members_as_percent_of_their_mean_size": 25.8}, "optB88-vdW against rev-vdW-DF2": {"on_each_member's_sign": {"agree": 12, "disagree": 0}, "on_each_pair's_order": {"agree": 58, "disagree": 0, "too_close_to_tell": 8}, "mean_difference": 0.0075, "mean_absolute_difference_as_percent_of_the_mean_size": 7.8, "mean_absolute_difference_in_changes_between_members_as_percent_of_their_mean_size": 14.1}, "RPBE against rev-vdW-DF2": {"on_each_member's_sign": {"agree": 12, "disagree": 0}, "on_each_pair's_order": {"agree": 53, "disagree": 1, "too_close_to_tell": 12}, "mean_difference": 0.188, "mean_absolute_difference_as_percent_of_the_mean_size": 45.3, "mean_absolute_difference_in_changes_between_members_as_percent_of_their_mean_size": 47.4}}}]}